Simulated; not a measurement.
{"formula": "C11H18O3", "space_group": "P2_1", "property": "Bader charges", "method": {"name": "r²SCAN+rVV10, with Bader's analysis of the density", "program": "our DFT code", "known_error": "In our tests on over 100 crystals, our DFT code's and VASP's mean charges of an element differed by 0.01 e in the median, and by about 0.3 e at most, in perchlorates, where our DFT code's match a calculation with all the electrons."}, "notes": ["Sites are numbered by element in the order of the structure's list, and are given only where an element's atoms differ by 0.05 e or more.", "A Bader charge is not an oxidation state: in a salt it's usually smaller, and in an alloy it also counts how the atoms share the space.", "Our own script averages the atoms' charges, and gives any maximum of the density on a bond between two like atoms of a non-metal or metalloid to those atoms.", "The remaining notes are on the crystal's structure and ground state.", "In a crystal of molecules, the gap in r²SCAN+rVV10 was typically 35 to 45% narrower than by G₀W₀ in our tests."], "values": {"mean_charges_e": {"C": 0.23, "H": 0.06, "O": -1.19}, "charges_of_unlike_sites_e": {"C1": -0.03, "C2": 0.41, "C3": -0.03, "C4": 0.01, "C5": 0.05, "C6": 1.62, "C7": 0.57, "C8": 0.06, "C9": -0.09, "C10": -0.01, "C11": -0.07, "H1": 0.0, "H2": 0.01, "H3": 0.02, "H4": 0.06, "H5": -0.01, "H6": 0.09, "H7": 0.03, "H8": 0.62, "H9": 0.03, "H10": 0.02, "H11": 0.03, "H12": 0.03, "H13": 0.02, "H14": 0.03, "H15": 0.01, "H16": 0.04, "H17": 0.02, "H18": 0.03, "O1": -1.19, "O2": -1.13, "O3": -1.26}, "mean_basin_volumes_Å3": {"C": 8.6, "H": 6.5, "O": 15.8}}, "structure": {"cell": {"a": 7.436, "b": 6.486, "c": 10.998, "beta": 90.55}, "sites": [["C", "2a", 0.0376, 0, 0.1509], ["C", "2a", 0.1844, 0.7323, 0.3686], ["C", "2a", 0.2094, 0.5757, 0.1609], ["C", "2a", 0.2322, 0.7574, 0.5839], ["C", "2a", 0.2334, 0.9668, 0.1885], ["C", "2a", 0.2507, 0.5398, 0.5393], ["C", "2a", 0.2502, 0.8823, 0.4665], ["C", "2a", 0.2701, 0.7509, 0.2445], ["C", "2a", 0.3246, 0.0639, 0.975], ["C", "2a", 0.3594, 0.8168, 0.6865], ["C", "2a", 0.3638, 1.0041, 0.0877], ["H", "2a", -0.0006, 0.901, 0.0746], ["H", "2a", 0.0158, 0.1595, 0.1224], ["H", "2a", 0.0537, 0.4683, 0.7743], ["H", "2a", 0.0375, 0.7396, 0.3621], ["H", "2a", 0.063, 0.5597, 0.1616], ["H", "2a", 0.0918, 0.7706, 0.613], ["H", "2a", 0.1878, 0.0921, 0.9446], ["H", "2a", 0.2084, 0.1708, 0.5096], ["H", "2a", 0.2668, 0.4286, 0.1896], ["H", "2a", 0.2502, 0.6042, 0.0672], ["H", "2a", 0.2657, 0.0792, 0.2602], ["H", "2a", 0.3355, 0.7256, 0.7681], ["H", "2a", 0.3393, 0.9789, 0.7095], ["H", "2a", 0.3929, 0.917, 0.4508], ["H", "2a", 0.416, 0.7401, 0.2595], ["H", "2a", 0.43, 0.0875, 0.9093], ["H", "2a", 0.4996, 0.7972, 0.6598], ["H", "2a", 0.5044, 0.978, 0.112], ["O", "2a", 0.146, 0.063, 0.4633], ["O", "2a", 0.2286, 0.5294, 0.4188], ["O", "2a", 0.283, 0.3849, 0.5983]], "relaxed_in": "r²SCAN+rVV10", "starting_structure": "a measured one from the Crystallography Open Database"}, "ground_state": {"method": "r²SCAN+rVV10", "program": "our DFT code", "energy_above_hull_meV_per_atom": 136, "magnetic_order": "none"}, "notes_on_the_results": {"notes": ["The basins leave out 2% of the cell, where the density is under 0.001 electrons per bohr³.", "The remaining notes are on the crystal's structure and ground state.", "Its volume ends 6% smaller than in the measured structure from which it began. The calculation leaves out thermal and zero-point expansion."]}, "run_times": {"this_property": ["Our DFT code, r²SCAN+rVV10 single point with Bader charges (64 atoms, 72 k-points): 21 s on 16 vCPUs (AMD EPYC)."]}}